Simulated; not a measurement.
{"formula": "Tl2InCrCl6", "space_group": "R-3", "property": "Bader charges", "method": {"name": "r²SCAN+U+rVV10 (U = 1 eV on Cr), with Bader's analysis of the density", "program": "our DFT code", "known_error": "In our tests on over 100 crystals, our DFT code's and VASP's mean charges of an element differed by 0.01 e in the median, and by about 0.3 e at most, in perchlorates, where our DFT code's match a calculation with all the electrons."}, "notes": ["A Bader charge is not an oxidation state: in a salt it's usually smaller, and in an alloy it also counts how the atoms share the space.", "Our own script averages the atoms' charges, and gives any maximum of the density on a bond between two like atoms of a non-metal or metalloid to those atoms.", "The values leave out spin–orbit coupling.", "The remaining notes are on the crystal's structure and ground state.", "In our tests on five chlorides and bromides, the gap in r²SCAN with a U was up to 1.5 eV too narrow.", "r²SCAN+U+rVV10 can choose the wrong magnetic order, or give one to a crystal that really has none."], "values": {"mean_charges_e": {"Tl": 0.77, "In": 0.86, "Cr": 1.64, "Cl": -0.67}, "mean_basin_volumes_Å3": {"Tl": 32.3, "In": 27.1, "Cr": 9.2, "Cl": 28.7}}, "structure": {"cell": {"a": 7.703, "c": 15.923}, "sites": [["Tl", "6c", 0, 0, 0.2503], ["In", "3a", 0, 0, 0], ["Cr", "3b", 0, 0, 0.5], ["Cl", "18f", 0.0515, 0.2725, 0.5854]], "relaxed_in": "r²SCAN+U+rVV10 (U = 1 eV on Cr)", "starting_structure": "a calculated one from the Alexandria database"}, "ground_state": {"method": "r²SCAN+U+rVV10", "program": "our DFT code", "energy_above_hull_meV_per_atom": 49, "magnetic_order": "antiferromagnetic"}, "run_times": {"this_property": ["Our DFT code, r²SCAN+U+rVV10 single point with Bader charges (20 atoms, 108 k-points, spin-polarised): 1.8 min on 16 vCPUs (Intel Xeon)."]}}